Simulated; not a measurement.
{"formula": "TlCu2SnCl8", "space_group": "P-1", "property": "refractive index and optical absorption", "method": {"name": "r²SCAN+rVV10 by independent particles, moved to HSE06's gap, without excitons, local fields, phonons or spin–orbit coupling", "program": "dft", "known_error": "We have no test on magnets, and in our tests on 54 other crystals with direct gaps over 1.2 eV, it missed the refractive index measured below the gap by 3% on average."}, "notes": ["The onsets share the error of HSE06's gap. In our tests on 44 magnetic insulators of 3d metals, HSE06 missed the measured gap, mostly an edge of absorption, by 0.7 eV on average, and was usually too wide.", "The remaining notes are on the crystal's structure and ground state.", "r²SCAN binds monovalent Cu in halides too weakly against divalent Cu and the metal, by 0.3 to 0.5 eV for each Cu atom in our tests against measurement. So it makes the real CuCl, CuBr and CuI unstable, and halides with less Cu too stable.", "Without a U, the gap in r²SCAN+rVV10 of a compound with moments on an open d shell can be several times too narrow.", "r²SCAN+rVV10 can choose the wrong magnetic order, or give one to a crystal that really has none."], "caution": "Some of these results are doubtful; see the notes after them.", "values": {"refractive_index_at_long_wavelengths": 2.15, "electronic_permittivity": 4.64, "refractive_index_at_589_nm": 1.86, "refractive_index_at_589_nm_by_polarisation": {"at 20° from b": 1.76, "at 32° from c": 1.83, "at 11° from a": 1.99}, "birefringence_at_long_wavelengths": 0.444, "birefringence_at_589_nm": 0.231, "abbe_number": null, "onset_of_direct_absorption_at_1_per_μm_eV": 1.05, "onset_above_band_gap_eV": 0.03, "onset_of_direct_absorption_at_10_per_μm_eV": 1.1, "direct_absorption_at_589_nm_per_μm": 1.1, "efficiency_of_an_ideal_solar_cell_0.5_μm_thick_by_direct_absorption_percent": 24.7}, "structure": {"cell": {"a": 6.064, "b": 6.462, "c": 8.274, "alpha": 73.42, "beta": 80.11, "gamma": 84.78}, "sites": [["Tl", "1a", 0, 0, 0], ["Cu", "2i", 0.4779, 0.5243, 0.8168], ["Sn", "1g", 0, 0.5, 0.5], ["Cl", "2i", 0.0872, 0.5214, 0.7803], ["Cl", "2i", 0.1659, 0.8391, 0.3595], ["Cl", "2i", 0.3623, 0.301, 0.4485], ["Cl", "2i", 0.5115, 0.7674, 0.9639]], "relaxed_in": "r²SCAN+rVV10", "starting_structure": "a calculated one from the Alexandria database"}, "ground_state": {"method": "r²SCAN+rVV10", "program": "dft", "energy_above_hull_meV_per_atom": 35, "magnetic_order": "antiferromagnetic"}, "notes_on_the_results": {"notes": ["Every transition is moved up by 0.61 eV, which makes the least direct gap 1.05 eV, as in HSE06. The band gap in HSE06 is 1.02 eV, and without phonons nothing is absorbed between the two.", "The transition across r²SCAN+rVV10's least direct gap is weak: its Kane energy 2|p|²/m is 0.04 eV, as a mean over polarisations. No transition at that point up to 3.0 eV higher has a mean Kane energy of 1 eV. But absorption is strong just above that gap, so the transition across the least direct gap doesn't describe the edge.", "Some polarisation reaches 1 per μm at 1.05 eV, and each has done so by 1.43 eV. But they don't all reach it at once until 1.73 eV.", "Up to 8 eV, the mean ε₂, smoothed by 0.1 eV, has peaks of 3.9 at 1.2 eV, 1.8 at 1.6 eV, 0.99 at 3.4 eV and 5.5 at 7.5 eV.", "Light of 589 nm lies above the direct gap, so the index there is the real part of a complex one, which we haven't tested and which can change fast with the wavelength. The mean index rises by 0.3255 from 656 to 486 nm, for an Abbe number of 2.7, which doesn't count, since the crystal absorbs at or near those wavelengths.", "Sunlight (AM1.5G) offers 47.3 mA/cm² above the band gap of 1.02 eV, of which a film 500 nm thick on a mirror, with no reflection at its front, absorbs 37.2. With only the radiative loss of a perfect absorber with that gap, a film's efficiency would be 24.7%. That is as uncertain as the absorption near the edge.", "The shift exceeds the gap that it corrects, so the strength of the absorption near the edge is uncertain. Where that absorption is strong, the index is uncertain too, even at long wavelengths. In a magnet one shift for all transitions is crude, and those within an ion's own shell, which colour many such crystals, are missing. If p, d or f levels of Tl form a band edge, spin–orbit coupling mixes them, which can brighten a weak or forbidden transition, though not one that parity forbids, and can shrink the spread between polarisations."]}, "run_times": {"this_property": ["HSE06 single point with band energies (24 atoms, 18 k-points, bands at 7 k-points, spin-polarised): 1.7 min on 32 vCPUs (Intel Xeon).", "r²SCAN+rVV10 single point with independent-particle optics (24 atoms, 72 k-points, 232 bands, k·p interpolation between the k-points, spin-polarised): 4.7 min on 16 vCPUs (Intel Xeon).", "r²SCAN+rVV10 single point with independent-particle optics (24 atoms, 72 k-points, 1 k-point for the optics, 31 empty bands, spin-polarised): 2.9 min on 16 vCPUs (Intel Xeon).", "Together these used 2.9 vCPU-hours."]}}